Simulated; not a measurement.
{"formula": "CuAu2Zn", "space_group": "P4/mmm", "property": "relaxed structure and formation energy", "method": {"name": "r²SCAN", "program": "dft", "known_error": "On alloys and other crystals with few anions or none in our tests, it missed measured formation enthalpies by 0.05 eV per atom and volumes by 1.5% on average. Its competing phases and elements may have used any of our builds. Put on one zero, their energies agreed within 0.13 meV per atom in nine of ten, but about one magnetic run in fifty ended in another state."}, "notes": ["A learned potential took the relaxation's first steps, and DFT finished it. No distortion of lower symmetry was looked for, except any that an order of spins or orbitals brings, so the crystal may be unstable against one.", "The values with spin–orbit coupling rest on a further run, with no atom moved. All the others leave it out.", "The hull is built from a list of measured and predicted phases of these elements, in the same method. Most of those were relaxed by a learned potential and then loosely by DFT, which in a few left the potential's cell as it was.", "In our tests the cohesive energies of 22 transition metals missed by 0.4 eV per atom on average, and a compound carries its elements' errors in proportion.", "The states at the Fermi level are averaged over about 0.1 eV.", "The formation energy is relative to fcc Cu, fcc Au and hcp Zn."], "caution": "Some of these results are doubtful; see the notes after them.", "structure": {"cell": {"a": 3.157, "c": 6.034}, "sites": [["Cu", "1a", 0, 0, 0], ["Au", "2h", 0.5, 0.5, 0.2465], ["Zn", "1b", 0, 0, 0.5]], "relaxed_in": "r²SCAN", "before_relaxation": {"source": "a calculated one from the Open Quantum Materials Database", "space_group": "P4/mmm", "cell": {"a": 2.973, "c": 7.055}, "sites": [["Cu", "1a", 0, 0, 0], ["Au", "2h", 0.5, 0.5, 0.2458], ["Zn", "1b", 0, 0, 0.5]]}}, "values": {"formation_energy_eV_per_atom": -0.144, "energy_above_hull_meV_per_atom": 8, "cohesive_energy_eV_per_atom": 3.2, "band_gap_eV": 0.0, "states_at_fermi_level_per_eV_per_atom": 0.26, "unenhanced_sommerfeld_coefficient_mJ_per_K2_per_mol_of_atoms": 0.62, "density_g_per_cm3": 14.44, "volume_Å3_per_atom": 15.03, "magnetic_order": "none", "formation_energy_with_spin_orbit_eV_per_atom": -0.152, "band_gap_with_spin_orbit_eV": 0.0, "states_at_fermi_level_with_spin_orbit_per_eV_per_atom": 0.27, "dimensions_of_bonding": 3, "is_polar": false, "nearest_neighbours_Å": {"Cu–Au": 2.68, "Au–Zn": 2.71}, "neighbours": {"Cu": "8 Au at 2.68 Å, 2 Zn at 3.02 Å and 4 Cu at 3.16 Å", "Au": "4 Cu at 2.68 Å, 4 Zn at 2.71 Å and 6 Au (1 at 2.97, 1 at 3.06 and 4 at 3.16 Å)", "Zn": "8 Au at 2.71 Å, 2 Cu at 3.02 Å and 4 Zn at 3.16 Å"}, "lowest_mixture_of_other_formulas": [{"formula": "Cu2Au3Zn", "space_group": "Cmmm", "share_of_atoms": 0.75, "formation_energy_eV_per_atom": -0.117, "structure_is_from": "Alexandria"}, {"formula": "AuZn", "space_group": "P2_13", "share_of_atoms": 0.25, "formation_energy_eV_per_atom": -0.232, "structure_is_by_analogy": true}], "energy_above_that_mixture_meV_per_atom": 1}, "notes_on_the_results": {"notes": ["The crystal's relaxation moved far from the starting structure.", "The crystal lies 8 meV per atom above another structure of this formula, one from the Materials Project in space group Fm-3m. That structure has a formation energy of −0.153 eV per atom and 15.1 Å³ per atom, and is listed with 4 atoms in its primitive cell. On its own mesh of k-points, that structure's gap is zero in r²SCAN.", "The AuZn in the mixture lies 10 meV per atom below a measured form, which is in space group Pm-3m (COD 1510322).", "No lower state came from starting with parallel spins."]}, "run_times": {"relaxation_and_ground_state": ["The learned potential PET-MAD, first guess at the structure, which DFT may not use (4 atoms): 12 s on 4 vCPUs (AMD EPYC).", "r²SCAN single point, 4 runs (4 atoms): from 7 s (144 k-points, spin-polarised) to 10 s (576 k-points, spin-polarised, light settings) on 4 vCPUs (Intel Xeon), summing to 34 s.", "r²SCAN relaxation, 2 runs (4 atoms, 8 steps): 13 s (576 k-points) and 19 s (600 k-points) on 4 vCPUs (Intel Xeon).", "r²SCAN relaxation (4 atoms, 3,388 k-points, 19 steps): 47 s on 16 vCPUs (Intel Xeon).", "r²SCAN single point with band energies (4 atoms, 810 k-points, bands at 325 k-points): 12 s on 4 vCPUs (Intel Xeon).", "r²SCAN single point with density of states (4 atoms, 2,250 k-points): 18 s on 4 vCPUs (Intel Xeon).", "r²SCAN+SOC single point with density of states (4 atoms, 2,250 k-points): 18 s on 16 vCPUs (Intel Xeon).", "Together these used 25 vCPU-minutes."]}}